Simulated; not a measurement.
{"formula": "CoSc7Br12", "space_group": "R-3", "property": "Bader charges", "method": {"name": "r²SCAN+rVV10, with Bader's analysis of the density", "program": "our DFT code", "known_error": "In our tests on over 100 crystals, our DFT code's and VASP's mean charges of an element differed by 0.01 e in the median, and by about 0.3 e at most, in perchlorates, where our DFT code's match a calculation with all the electrons."}, "notes": ["Sites are numbered by element in the order of the structure's list, and are given only where an element's atoms differ by 0.05 e or more.", "A Bader charge is not an oxidation state: in a salt it's usually smaller, and in an alloy it also counts how the atoms share the space.", "Our own script averages the atoms' charges, and gives any maximum of the density on a bond between two like atoms of a non-metal or metalloid to those atoms."], "caution": "The crystal's structure or ground state is in some doubt; see the notes after the results.", "structure": {"cell": {"a": 13.754, "c": 9.57}, "sites": [["Co", "3a", 0, 0, 0], ["Sc", "3b", 0, 0, 0.5], ["Sc", "18f", 0.0444, 0.1609, 0.8593], ["Br", "18f", 0.0198, 0.5874, 0.6587], ["Br", "18f", 0.0501, 0.1761, 0.3383]], "relaxed_in": "r²SCAN+rVV10", "starting_structure": "a calculated one from the Materials Project"}, "values": {"mean_charges_e": {"Co": -2.75, "Sc": 1.63, "Br": -0.72}, "charges_of_unlike_sites_e": {"Sc1": 1.86, "Sc2": 1.6}, "mean_basin_volumes_Å3": {"Co": 27.8, "Sc": 11.6, "Br": 34.5}}, "ground_state": {"method": "r²SCAN+rVV10", "program": "our DFT code", "energy_above_hull_meV_per_atom": 0, "magnetic_order": "none"}, "notes_on_the_results": {"notes": ["The remaining notes are on the crystal's structure and ground state.", "In r²SCAN+rVV10, a gap as narrow as this crystal's is often half the real one, or less."]}, "run_times": {"this_property": ["Our DFT code, r²SCAN+rVV10 single point with Bader charges (20 atoms, 100 k-points): 16 s on 16 vCPUs (AMD EPYC)."]}}